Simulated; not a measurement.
{"formula": "LaCuTa2O7Cl", "space_group": "P4/mmm", "property": "orbital make-up of the electronic states", "method": {"name": "r²SCAN, with Löwdin's projections of the states", "program": "our DFT code", "known_error": "In our tests on 61 crystals, our DFT code and VASP agreed within 0.05 eV on a centre and 1 point on a share nine times in ten, but another choice of orbitals often changes a share by 10 to 60% of itself, and typically moves a centre by 0.1 eV, or by 0.3 for an early metal's d and 0.7 for a metal's p."}, "notes": ["Our DFT code projects the states on free atoms' orbitals, made orthogonal by Löwdin's method, and our own script averages over energy, so counts and shares are approximate.", "A shell's centre is the mean energy of the middle 80% of its filled states, over all its element's atoms, and its marks are the means around their 10% and 90% points. Its count includes its share of the bonds, so a formally empty shell has one too.", "What a shell has below the lowest energy that is counted, as in the 2s bands of N, O and F, is left out, so its count can be short.", "Energies are from the valence-band top, and states are counted down to −12 eV. A shell may have gaps between its marks, so its centre is a mean and needn't be a level. Weight in a distant band can pull a mark far out, and the centre too.", "The shares of the highest filled and the lowest empty state are means over any states that are degenerate with them. Those within 0.3 eV can differ, since a flatter band nearby can outweigh that state.", "The rest of the states lies in shells that aren't named, such as most elements' outer s, or in no orbital, as between the atoms. Most metals' empty p shells aren't projected on, so their neighbours' counts and shares take in part of that weight.", "The d shell of La is wide enough to take in part of the neighbours' states, so its weight in the filled states can be too high.", "The f shell of La is empty in the free atom, so its count is mixed in from other states, and its weight in the filled states depends much on the projection.", "These states are calculated without spin–orbit coupling, which would split Ta 5d.", "The remaining notes are on the crystal's structure and ground state.", "r²SCAN can choose the wrong magnetic order, or give one to a crystal that really has none."], "caution": "The crystal's structure or ground state is in some doubt; see the notes after the results.", "values": {"filled_shells": {"La 5d": {"electrons_per_atom": 1.1, "centre_eV": -3.91, "lower_mark_eV": -6.0, "upper_mark_eV": -1.9}, "La 4f": {"electrons_per_atom": 0.2, "centre_eV": -2.81, "lower_mark_eV": -5.3, "upper_mark_eV": -1.4}, "Cu 3d": {"electrons_per_atom": 9.2, "centre_eV": -2.21, "lower_mark_eV": -4.2, "upper_mark_eV": -1.0}, "Ta 5d": {"electrons_per_atom": 2.3, "centre_eV": -5.02, "lower_mark_eV": -6.5, "upper_mark_eV": -2.3}, "O 2p": {"electrons_per_atom": 4.9, "centre_eV": -3.63, "lower_mark_eV": -6.1, "upper_mark_eV": -1.6}, "Cl 3p": {"electrons_per_atom": 5.6, "centre_eV": -1.68, "lower_mark_eV": -3.5, "upper_mark_eV": -0.6}}, "shares_within_0.3_eV_of_the_valence_band_top_percent": {"Cl 3p": 51, "Cu 3d": 41, "O 2p": 6, "Ta 5d": 1, "the rest": 2}, "shares_within_0.3_eV_of_the_conduction_band_bottom_percent": {"Cu 3d": 59, "Cl 3p": 19, "O 2p": 12, "Ta 5d": 2, "the rest": 9}, "shares_of_the_highest_filled_state_percent": {"Cl 3p": 60, "Cu 3d": 40, "the rest": 1}, "shares_of_the_lowest_empty_state_percent": {"Cu 3d": 62, "Cl 3p": 16, "O 2p": 11, "Ta 5d": 2, "the rest": 10}}, "structure": {"cell": {"a": 3.868, "c": 11.745}, "sites": [["La", "1a", 0, 0, 0], ["Cu", "1d", 0.5, 0.5, 0.5], ["Ta", "2h", 0.5, 0.5, 0.1929], ["O", "1c", 0.5, 0.5, 0], ["O", "2h", 0.5, 0.5, 0.3446], ["O", "4i", 0, 0.5, 0.1558], ["Cl", "1b", 0, 0, 0.5]], "relaxed_in": "r²SCAN", "starting_structure": "a calculated one from the Materials Project"}, "ground_state": {"method": "r²SCAN", "program": "our DFT code", "energy_above_hull_meV_per_atom": 56, "magnetic_order": "antiferromagnetic"}, "notes_on_the_results": {"notes": ["The remaining notes are on the crystal's structure and ground state.", "Without a U, the gap in r²SCAN of a compound with moments on an open d shell can be several times too narrow."]}, "run_times": {"this_property": ["Our DFT code, r²SCAN single point with density of states (24 atoms, 128 k-points, 896-point k-mesh for the density of states, spin-polarised): 1.9 min on 16 vCPUs (AMD EPYC)."]}}